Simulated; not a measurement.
{"formula": "Y6ScIn2", "space_group": "C2/m", "property": "electric field gradients and quadrupole couplings", "method": {"name": "r²SCAN", "program": "dft", "known_error": "These runs use the DFT code's usual PAW data, as the ground state did."}, "notes": ["The gradients are for atoms at rest. Vzz is the tensor's principal value of largest size. A coupling is the size of eQVzz/h, for the isotope's tabulated quadrupole moment Q (Stone, IAEA, INDC(NDS)-0833, 2021). A site's number counts its element's sites in the structure's order.", "Spin–orbit coupling is left out, which can move the gradients at and beside In. In our tests it moved some heavy elements' by next to nothing, and Bi's in Bi₂Se₃ by over half.", "The gradients are those of the magnetic state, whose order, uneven filling of the orbitals or slight distortion can give a site a gradient or an asymmetry that the structure's symmetry forbids. Where it makes a site's atoms differ, the largest is given. An NQR line leaves out the hyperfine field of that order, which would split it."], "caution": "Some of these results are doubtful; see the notes after them.", "structure": {"cell": {"a": 12.823, "b": 3.654, "c": 11.767, "beta": 106.21}, "sites": [["Y", "4i", 0.0259, 0, 0.3455], ["Y", "4i", 0.305, 0, 0.4009], ["Y", "4i", 0.3269, 0, 0.1197], ["Sc", "2a", 0, 0, 0], ["In", "4i", 0.3606, 0, 0.8175]], "relaxed_in": "r²SCAN", "starting_structure": "a calculated one from the Alexandria database"}, "values": {"sites": {"Y1": {"Vzz_1e21_V_per_m2": -1.94, "asymmetry": 0.16}, "Y2": {"Vzz_1e21_V_per_m2": 2.38, "asymmetry": 0.53}, "Y3": {"Vzz_1e21_V_per_m2": 3.94, "asymmetry": 0.35}, "Sc": {"Vzz_1e21_V_per_m2": -1.44, "asymmetry": 0.71, "isotope": "45Sc", "quadrupole_coupling_size_MHz": 7.68, "highest_NQR_line_MHz": 1.56}, "In": {"Vzz_1e21_V_per_m2": 7.8, "asymmetry": 0.27, "Vzz_axis": "along b", "isotope": "115In", "quadrupole_coupling_size_MHz": 146, "highest_NQR_line_MHz": 24.1}}}, "ground_state": {"method": "r²SCAN", "program": "dft", "energy_above_hull_meV_per_atom": 62, "magnetic_order": "antiferromagnetic"}, "notes_on_the_results": {"notes": ["By Löwdin's projections in the DFT code, In's p orbital along the axis of Vzz holds 0.76 electrons, and the two across it 0.96 each on average. These counts move charge from anions to cations, so they compare only between sites with like neighbours, and to about 0.03 electron. In our tests an imbalance of under 0.2 electron followed the gradient poorly.", "At Y1, Y2, Y3 and Sc, a coarser mesh of k-points may change the gradient by up to a quarter, or by 0.04 × 10²¹ V/m² where it is small.", "The remaining notes are on the crystal's structure and ground state.", "DFT often gives a metal weak moments that the real one lacks, so this one's may not be real."]}, "run_times": {"this_property": ["r²SCAN single point with electric field gradients (18 atoms, 360 k-points, spin-polarised): 3.1 min on 16 vCPUs (Intel Xeon).", "r²SCAN single point with electric field gradients on a coarser k-mesh as a check (18 atoms, 180 k-points, spin-polarised): 2.5 min on 16 vCPUs (Intel Xeon).", "r²SCAN single point (18 atoms, 200 k-points, spin-polarised): 32 min on 32 vCPUs (AMD EPYC).", "Together these used 18 vCPU-hours."]}}